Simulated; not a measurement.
{"formula": "CaCuScTe3", "space_group": "P2_1/m", "property": "Seebeck coefficient against doping and temperature", "of": {"carriers": "electrons"}, "method": {"name": "Boltzmann equation at a constant relaxation time, on r²SCAN's bands with spin–orbit coupling and without rVV10", "program": "The DFT code and BoltzTraP2 26.3.1", "known_error": "In our tests on 18 doped crystals with gaps under 1 eV in r²SCAN, it missed 76 measured coefficients by 24 μV/K in the median, and nine in ten by under 100. Our checks add no k-points between the lines that a note describes, so a value can occasionally be off by several times what they show, above all where many bands cross near an edge, as in a supercell."}, "notes": ["The undoped values hang on the gap, and the coefficient above all on the assumption that electrons and holes have the same relaxation time. At 300 K they hold only for a perfect crystal, since a real one's defects can outnumber so few carriers.", "Each mass is that of one parabolic band with as many electrons and the same conductivity or Seebeck coefficient. Those are of the electrons alone, and count the undoped crystal's own among them.", "While one sign of carrier conducts, the coefficient depends on how the relaxation time changes with energy, and not on its length. The second set of values has scattering in proportion to the density of states, which in doped crystals missed measurements by more, nearly always falling short, and sometimes had the wrong sign.", "The highest power factor is sought among the dopings of 10¹⁷ to 10²¹ per cm³ that give the coefficient the carriers' own sign, and leave the Fermi level within 0.5 eV of the gap.", "Doping only moves the Fermi level in the static crystal's bands, which is crude at 10²¹ per cm³. Phonon drag and polarons are left out, and whether the crystal can be so doped or so heated isn't calculated.", "The remaining notes are on the crystal's structure and ground state.", "r²SCAN+rVV10 puts Cu's and Ag's filled d levels too high, so such a compound's gap is typically 0.6 to 1.1 eV too narrow, and can close.", "With spin–orbit coupling a gap in r²SCAN+rVV10 is usually too narrow, so it needn't be nearer the real one than the gap without."], "caution": "Some of these results are doubtful; see the notes after them.", "structure": {"cell": {"a": 8.273, "b": 4.133, "c": 9.711, "beta": 103.53}, "sites": [["Ca", "2e", 0.2006, 0.25, 0.2726], ["Cu", "2e", 0.0729, 0.25, 0.5797], ["Sc", "2e", 0.6774, 0.25, 0.1672], ["Te", "2e", 0.0851, 0.25, 0.8542], ["Te", "2e", 0.5767, 0.25, 0.851], ["Te", "2e", 0.7453, 0.25, 0.4716]], "relaxed_in": "r²SCAN+rVV10", "starting_structure": "a calculated one from the Alexandria database"}, "values": {"net_doping_per_cm3": [1e+18, 1e+19, 1e+20, 1e+21], "seebeck_coefficient_microvolt_per_K": {"300 K": [-456, -272, -92, -23], "600 K": [-55, -256, -149, -44], "900 K": [-22, -90, -178, -64]}, "seebeck_coefficient_with_scattering_by_density_of_states_microvolt_per_K": {"300 K": [-415, -241, -81, -3], "600 K": [-44, -229, -127, 3], "900 K": [-57, -106, -145, 2]}, "seebeck_coefficient_by_axis_microvolt_per_K": {"best conducting": {"300 K": [-455, -273, -94, -27], "600 K": [-10, -242, -152, -52], "900 K": [9, -62, -182, -74]}, "second": {"300 K": [-464, -272, -91, -16], "600 K": [-227, -305, -146, -27], "900 K": [-155, -209, -179, -39]}, "third": {"300 K": [-265, -202, -16, -15], "600 K": [310, 312, -48, -240], "900 K": [259, 313, 152, -328]}}, "conductivity_over_relaxation_time_1e18_per_ohm_m_s": {"300 K": [0.058, 0.57, 5.3, 35], "600 K": [0.37, 0.64, 5.0, 34], "900 K": [1.5, 1.5, 4.8, 31]}, "conductivity_over_relaxation_time_by_axis_1e18_per_ohm_m_s": {"best conducting": {"300 K": [0.094, 0.92, 8.6, 65], "600 K": [0.67, 1.1, 8.2, 63], "900 K": [2.7, 2.7, 8.0, 59]}, "second": {"300 K": [0.079, 0.77, 7.2, 40], "600 K": [0.36, 0.8, 6.6, 37], "900 K": [1.4, 1.6, 6.1, 34]}, "third": {"300 K": [0.0025, 0.02, 0.082, 0.24], "600 K": [0.085, 0.043, 0.064, 0.38], "900 K": [0.35, 0.29, 0.1, 0.85]}}, "undoped_seebeck_coefficient_microvolt_per_K": {"300 K": 12, "600 K": -8, "900 K": -14}, "undoped_seebeck_coefficient_with_scattering_by_density_of_states_microvolt_per_K": {"300 K": 149, "600 K": -4, "900 K": -50}, "undoped_seebeck_coefficient_by_axis_microvolt_per_K": {"best conducting": {"300 K": 87, "600 K": 38, "900 K": 17}, "second": {"300 K": -245, "600 K": -178, "900 K": -146}, "third": {"300 K": 350, "600 K": 271, "900 K": 250}}, "undoped_conductivity_over_relaxation_time_1e18_per_ohm_m_s": {"300 K": 0.011, "600 K": 0.37, "900 K": 1.4}, "undoped_conductivity_over_relaxation_time_by_axis_1e18_per_ohm_m_s": {"best conducting": {"300 K": 0.019, "600 K": 0.67, "900 K": 2.7}, "second": {"300 K": 0.0096, "600 K": 0.34, "900 K": 1.3}, "third": {"300 K": 0.0029, "600 K": 0.093, "900 K": 0.36}}, "undoped_carriers_of_each_sign_per_cm3": {"300 K": 8.8e+16, "600 K": 3.6e+18, "900 K": 1.6e+19}, "fermi_level_above_the_conduction_band_bottom_eV": {"300 K": [-0.08, -0.01, 0.08, 0.44], "600 K": [-0.13, -0.08, 0.07, 0.43], "900 K": [-0.13, -0.11, 0.03, 0.41]}, "conductivity_mass_in_electron_masses": {"300 K": [0.49, 0.49, 0.53, 0.81], "600 K": [0.54, 0.54, 0.57, 0.84], "900 K": [0.59, 0.59, 0.61, 0.9]}, "seebeck_mass_in_electron_masses": {"300 K": [0.82, 0.81, 0.7, 0.75], "600 K": [0.71, 0.7, 0.65, 0.73], "900 K": [0.66, 0.66, 0.65, 0.72]}, "highest_power_factor_over_relaxation_time_1e10_W_per_m_K2_s": {"300 K": 5.6, "600 K": 11, "900 K": 17}, "doping_at_that_power_factor_per_cm3": {"300 K": 4e+19, "600 K": 8e+19, "900 K": 2e+20}, "seebeck_coefficient_at_that_power_factor_microvolt_per_K": {"300 K": -160, "600 K": -163, "900 K": -140}, "gap_of_these_bands_eV": 0.27}, "ground_state": {"method": "r²SCAN+rVV10", "program": "dft", "energy_above_hull_meV_per_atom": 10, "magnetic_order": "none"}, "notes_on_the_results": {"notes": ["The undoped crystal's own electrons and holes change the coefficient by 10 μV/K or more up to 10¹⁸ per cm³ at 300 K, up to 10¹⁹ at 600 K and up to 10²⁰ at 900 K, and the second set's often at heavier doping and lower temperature too. Those values hang on the gap, and on giving electrons and holes the same relaxation time. r²SCAN usually makes a gap too narrow. HSE06 gives these bands a gap of 0.70 eV.", "The bands have a gap of 0.27 eV, against a gap of 0.38 eV without spin–orbit coupling.", "Within 0.3 eV of their bottom, the conduction bands have minima at the zone-boundary point k = (0, 0, 0.5) (one valley). Here k is in the reciprocal axes of the conventional cell. Valleys with a barrier of under 15 meV between them count as one. Where two bands cross, the interpolation can make the crossing look like a valley.", "The sums count the calculated bands' states within 1.2 eV of the band edges, with BoltzTraP2's limit on the Fermi function's argument (fd._FD_XMAX) set to 60. For the second set, our script finds the mean squared velocity at each energy in bins of 0.005 meV, on up to eight randomly shifted k-meshes.", "BoltzTraP2 interpolated the bands from 745 k-points that symmetry leaves distinct, and misses further points near the edges by about 1 meV. The crystal's lattice planes lie up to 9.4 Å apart, so each k-point near a band edge was put on a line of 16 across the zone, at right angles to those planes. As a check, the sums were repeated with lines of half as many, and with a Fourier series that is smoother from one line to the next, and on a coarser mesh of the interpolated bands, each time with other random shifts. That changes the given tables of Seebeck coefficients and conductivities by 3% or less, with a coefficient's size taken as at least 86 μV/K and at most 500.", "The values without an axis are for grains of all orientations side by side. In so low a symmetry the axes are the conductivity's principal ones, which are found anew at each doping and temperature. It can conduct under 5% as well along the third as it does at best, so the coefficient there is of little use, and a few carriers of the other sign can set it."]}, "run_times": {"this_property": ["r²SCAN single point, 2 runs (12 atoms): 13 s (30 k-points) and 31 s (120 k-points) on 4 vCPUs (AMD EPYC).", "r²SCAN single point with band energies (12 atoms, 80 k-points, bands at 141 k-points): 25 s on 16 vCPUs (AMD EPYC).", "r²SCAN single point with band energies (12 atoms, 80 k-points, bands at 20 k-points): 20 s on 4 vCPUs (AMD EPYC).", "r²SCAN+SOC single point with band energies, 3 runs (12 atoms, 60 k-points): from 24 s (bands at 39 k-points) to 1.7 min (bands at 120 k-points) on 16 vCPUs (Intel Xeon), summing to 3.3 min.", "r²SCAN+SOC single point with band energies, 3 runs (12 atoms, 60 k-points): from 3.6 min (bands at 179 k-points) to 5.4 min (bands at 180 k-points) on 16 vCPUs (Intel Xeon), summing to 13 min.", "BoltzTraP2, band interpolation and Boltzmann transport, 4 runs (12 atoms, 9 bands): from 12 s (378 irreducible k-points) to 30 s (745 irreducible k-points) on 4 vCPUs (AMD EPYC), summing to 69 s.", "BoltzTraP2, band interpolation and search for valleys (12 atoms, 9 bands, 212 irreducible k-points): 3 s on 4 vCPUs (Intel Xeon).", "Together these used 4.7 vCPU-hours."]}}